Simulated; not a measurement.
{"subject": "Segregation of Al in place of Mo to the coincidence interface of tetragonal MoSi2(110) with N-terminated WC-type TaN(0001)", "series": ["Guests in place of Mo at the coincidence interface of tetragonal MoSi2(110) with N-terminated WC-type TaN(0001), in which the guest changes", "Al in place of Mo at the interfaces of MoSi2 (C11b), in which the other material or the faces that meet changes"], "method": "Plane-wave PAW r²SCAN, at a cutoff of 510 eV, with no spin–orbit coupling, zero-point energy or entropy. The periodic cell has 141 sites and one guest for every 0.71 nm² of the interface, 9.0 Å from its images. Its size is fixed, and its second interface, whose atoms are held, is 14.3 Å away across the MoSi2. The learned potential PET-MAD proposed forms at the interface from 41 starts. r²SCAN relaxed 5 of those forms, mostly the likeliest to be lowest. The perfect crystal, in a cell of 81 sites, was searched likewise. Throughout, the perfect crystal included, the guest replaces one Mo atom. It may prefer another sort of site, which isn't compared here. A guest beside a vacancy wasn't tried, and a large one may lie lower there. Nor was it tried on the sites of the TaN or inside that, where it may lie lower. Relaxations ran to 0.015 eV/Å, looser than the program's default, on 6 k-points with a Gaussian smearing of 0.25 eV. Each energy is a single point on 33 k-points, at a smearing of 0.15 eV, with a search for lower electronic states, extrapolated to no smearing. In those the program solves a few k-points and interpolates to the rest, which isn't its default, and the search's trials take a coarser mesh. The other cells' meshes are about as dense. The other methods are such single points on r²SCAN's lowest structures, scaled to their own volume of MoSi2: PBEsol (480 eV, lengths × 0.9978) and RPBE (480 eV, lengths × 1.0101). Neighbours are an element's atoms up to 1.25 times as far as its nearest. A segregation energy is a form's energy less that of the guest's lowest form in the perfect crystal, so a negative one means that the interface binds it. The perfect crystal's lowest form was also relaxed in r²SCAN in a cell of 432 sites. That changes its lowest energy by -0.36 eV in r²SCAN, -0.29 eV in PBEsol and -0.29 eV in RPBE, and the segregation energies count from there. Whether the guest would dissolve or precipitate isn't tested.", "known_errors": "In our tests on 6 cases at interfaces, twice the area moved the lowest segregation energy by 0.04 eV on average (8% of the mean size, and at most 0.11 eV), and the change in the work of separation by 0.07 eV on average (8% of the mean size, and at most 0.18 eV). Harder searches on other potentials found a form over 0.05 eV lower, in the bulk or at the interface, in none of 20 random cases, and on the faces in 4 of 20. None of those tests had a compound wire or SiO2. In MoSi2 and WSi2 a defect's energy can converge slowly with the cell's size. So a weak binding's sign may differ at a lower coverage. ", "lab_check": "Too few measurements could be compared to pass or fail our segregation energies at interfaces. Against the only one, a loosely measured enthalpy at Al's interface with Al₂O₃, r²SCAN bound the guest too weakly, by 57% of the measured size.", "clean_interface": {"method": "r²SCAN", "surface_cells_of_wire_and_partner": [4, 9], "angle_between_their_shortest_lattice_vectors_deg": 0.1, "wire_strain_percent": 0, "partner_principal_strains_percent": [2.8, 2.5], "wire_thickness_A": 14.3, "partner_thickness_A": 10.6, "wire_atoms_in_a_full_layer": 12, "wire_atoms_added_at_the_interface": 6, "wires_outer_layers": [{"atoms": 6, "spacing_from_the_partners_first_layer_A": 1.35}, {"atoms": 12, "spacing_from_the_partners_first_layer_A": 3.45}], "pairs_across_the_interface": {"Mo-N": {"shortest_A": 2.06, "within_2.7_A": {"pairs_per_nm2": 8.5, "mean_A": 2.26}}, "Mo-Ta": {"shortest_A": 2.85, "within_3.89_A": {"pairs_per_nm2": 7.1, "mean_A": 3.18}}, "Si-N": {"shortest_A": 1.71, "within_2.18_A": {"pairs_per_nm2": 9.9, "mean_A": 1.8}}, "Si-Ta": {"shortest_A": 2.56, "within_3.37_A": {"pairs_per_nm2": 7.1, "mean_A": 2.83}}}, "work_of_separation_J_m2": 3.42, "parted_face": "The faces keep the interface's own arrangement or number of atoms, so they aren't both perfect.", "work_of_adhesion_against_a_perfect_face_J_m2": 2.63, "work_of_parting_one_layer_within_the_wire_J_m2": 4.0, "found_by": "learned potentials' searches over translations and the number of the wire's formula units, with the lowest forms relaxed in r²SCAN. The orientation and termination were chosen, and the interface was kept sharp.", "antisites": "The clean interface already has Si near a site of the crystal's Mo (0.3 Å from the plane). Sites here are named by their atoms in the clean cell. So a guest or vacancy in such an atom's place is really on the other sublattice, and its binding includes that antisite's removal, while the other element in its place restores the crystal's order."}, "doubts": ["Some of these results are doubtful; see the notes after them."], "in_the_perfect_crystal": [{"form": "in place of Mo", "r²SCAN": {"site_without_the_guest": {"neighbours": "10 Si at a mean 2.60 Å and 4 Mo at a mean 3.20 Å", "Voronoi_volume_A3": 13.3}, "guest_to_neighbours_A": {"Si": [2.63, 2.63, 2.67, 2.67, 2.67, 2.67, 2.67, 2.67, 2.67, 2.67], "Mo": [3.2, 3.2, 3.2, 3.2]}, "guest_Voronoi_volume_A3": 14.1, "largest_move_of_the_host_A": 0.07, "guest_Bader_charge_e": 2.08, "guest_Hirshfeld_moment_muB": 0.0}, "PBEsol": {"guest_Hirshfeld_moment_muB": 0.0}, "RPBE": {"guest_Hirshfeld_moment_muB": 0.0}}], "at_the_interface": [{"form": "in place of Mo, 0.3 Å from the plane, towards the TaN (the tightest site)", "such_places_per_nm2": 1.41, "note": "The guest has parted from the site that it emptied or the atom that it pushed out, so this is two defects.", "r²SCAN": {"site_without_the_guest": {"neighbours": "3 N at a mean 2.34 Å, 4 Si at a mean 2.58 Å, 3 Mo at a mean 2.97 Å and 1 Ta at a mean 2.85 Å", "Voronoi_volume_A3": 13.2}, "guest_off_that_site_A": 3.61, "guest_to_neighbours_A": {"N": [1.92, 2.01, 2.04]}, "guest_Voronoi_volume_A3": 13.0, "largest_move_of_the_host_A": 0.9, "guest_Bader_charge_e": 2.17, "guest_Hirshfeld_moment_muB": 0.0, "segregation_energy_eV": -4.31}}, {"form": "in place of Mo, on the plane", "such_places_per_nm2": 1.41, "r²SCAN": {"site_without_the_guest": {"neighbours": "3 N at a mean 2.18 Å, 3 Si at a mean 2.63 Å and 2 Mo at a mean 2.85 Å", "Voronoi_volume_A3": 13.2}, "guest_off_that_site_A": 0.35, "guest_to_neighbours_A": {"N": [1.91, 1.95, 2.09]}, "guest_Voronoi_volume_A3": 13.0, "largest_move_of_the_host_A": 0.34, "guest_Bader_charge_e": 2.09, "guest_Hirshfeld_moment_muB": 0.01, "segregation_energy_eV": -4.15}, "PBEsol": {"guest_Hirshfeld_moment_muB": 0.0}, "RPBE": {"guest_Hirshfeld_moment_muB": 0.0}}, {"form": "off its site, 0.3 Å from the plane, towards the TaN, with one Mo site (the tightest) left empty 1.5 Å away", "such_places_per_nm2": 1.41, "r²SCAN": {"site_without_the_guest": {"neighbours": "3 N at a mean 2.34 Å, 4 Si at a mean 2.58 Å, 3 Mo at a mean 2.97 Å and 1 Ta at a mean 2.85 Å", "Voronoi_volume_A3": 13.2}, "guest_off_that_site_A": 1.53, "guest_to_neighbours_A": {"N": [1.89, 1.91, 2.2], "Mo": [2.55, 3.02], "Si": [2.57, 2.85, 3.08, 3.12]}, "guest_Voronoi_volume_A3": 12.7, "largest_move_of_the_host_A": 0.5, "guest_Bader_charge_e": 2.19, "guest_Hirshfeld_moment_muB": 0.0, "segregation_energy_eV": -3.91}}, {"form": "in place of Mo, 2.1 Å from the plane (the roomiest site)", "such_places_per_nm2": 1.41, "r²SCAN": {"site_without_the_guest": {"neighbours": "9 Si at a mean 2.67 Å and 4 Mo at a mean 2.98 Å", "Voronoi_volume_A3": 14.2}, "guest_to_neighbours_A": {"Si": [2.56, 2.57, 2.6, 2.65, 2.69, 2.85, 2.89, 2.9, 2.93], "Mo": [2.69, 2.7, 2.97, 3.06]}, "guest_Voronoi_volume_A3": 14.4, "largest_move_of_the_host_A": 0.54, "guest_Bader_charge_e": 1.78, "guest_Hirshfeld_moment_muB": 0.0, "segregation_energy_eV": -2.66}}], "lowest_form": {"segregation_energy_eV": {"r²SCAN": -4.15, "PBEsol": -3.79, "RPBE": -3.7}, "agreement": "The methods agree on the sign. In r²SCAN, PBEsol and RPBE the interface binds the guest. They span 0.45 eV, or 11% of the largest."}, "cohesion": {"method": "The cell is parted between its two materials by 13 Å of vacuum, with a dipole correction, and relaxed. The change in the work of separation is the guest's energy on the faces less that in its lowest form at the interface (Rice and Wang's measure), so a positive one strengthens it and a negative one embrittles it. This is ideal brittle parting, with no plasticity, and it matters only as far as the guest gathers there. r²SCAN relaxed 4 of the potential's forms on the faces. The two materials stay joined at the cell's second interface.", "lab_check": "This sort missed its lab check, of the sign of a guest's effect on adhesion. With the guest in the lowest form that counted on either face, r²SCAN (in some cases r²SCAN+rVV10) had the right sign in 12 of 13 cases where it lowers a measured adhesion, and in 6 of 11 where it raises one (3 of 11 before we found values on oxides' faces unsound, and stopped counting them). With the guest kept on the wire's face those were 9 of 13 and 9 of 11. Most of the measurements are loose, and a bare face can be far more reactive than a real one.", "doubts": ["Some of these results are doubtful; see the notes after them."], "with_the_guest_on_the_face_of_the_wire": {"form": "0.4 Å beneath the outermost plane of the face of MoSi2, though open to the vacuum, with one Mo site left empty 2.2 Å away", "r²SCAN": {"site_without_the_guest": {"neighbours": "2 Mo at a mean 2.74 Å and 4 Si at a mean 2.51 Å"}, "guest_off_that_site_A": 2.2, "guest_to_neighbours_A": {"Si": [2.43, 2.51, 2.56, 2.57], "Mo": [2.89, 3.13]}, "largest_move_of_the_host_A": 0.61, "guest_Bader_charge_e": 1.52, "guest_Hirshfeld_moment_muB": 0.04, "change_in_work_function_eV": 0.12, "segregation_energy_eV": -4.41}, "PBEsol": {"guest_Hirshfeld_moment_muB": 0.0}, "RPBE": {"guest_Hirshfeld_moment_muB": 0.0}, "change_in_work_of_separation_eV_per_guest": {"r²SCAN": -0.26, "PBEsol": -0.55, "RPBE": -0.33}}, "with_the_guest_on_the_face_of_the_other_material": {"form": "1.1 Å beyond the outermost plane of the face of TaN, with one Mo site left empty on the other face", "r²SCAN": {"site_without_the_guest": {"neighbours": "2 Mo at a mean 2.74 Å and 4 Si at a mean 2.51 Å"}, "guest_to_neighbours_A": {"N": [1.86, 1.86, 1.86]}, "largest_move_of_the_host_A": 0.72, "guest_Bader_charge_e": 2.1, "guest_Hirshfeld_moment_muB": 0.34, "change_in_work_function_eV": -1.13}, "PBEsol": {"guest_Hirshfeld_moment_muB": 0.12}, "RPBE": {"guest_Hirshfeld_moment_muB": 0.25}}, "notes_on_the_results": {"doubts": ["In r²SCAN, on the faces, the cell without the guest is magnetic, which may be an artefact.", "In r²SCAN, on the faces, the final single point has forces of up to 0.27 eV/Å, so the form may lie somewhat lower.", "So its faces are metastable, and the value of a guest that disturbs them is unsure by up to about 0.9 eV."]}}, "structure": {"about": "The lowest form at the interface, relaxed in r²SCAN, in Å, from the guest outwards. The interface is normal to z.", "cell": [[9.035, 0.0, 0.0], [4.496, 7.837, 0.0], [0.503, -0.389, 24.841]], "atoms": "Al 0.00 0.00 0.00; N 1.42 -0.65 1.10; N -1.46 -0.67 1.10; N 0.15 1.87 0.94; Si 1.47 -0.01 -2.37; Mo -0.81 -1.29 -2.35; Ta 0.01 -1.57 2.36; Si -0.88 1.32 -2.39; Ta -1.48 1.08 2.35; Ta 1.55 1.02 2.34; Mo -2.87 -1.23 -0.44; Si 1.54 2.76 0.07; Si 0.15 -3.14 -0.66; Si -2.92 1.32 -0.50; N 0.07 -3.28 1.05; N 2.88 2.02 1.05; N -2.98 1.91 1.09; Mo 1.38 2.56 -2.49; Si 1.54 -2.59 -2.40; Si -3.22 0.03 -2.51; Ta 3.00 -1.50 2.35; Ta -2.96 -1.59 2.34; N -1.48 -0.67 3.80; N 1.53 -0.68 3.81; N 0.03 1.93 3.78; Ta -0.02 3.67 2.29; Si 3.59 1.23 -2.37; Si -0.83 3.86 -2.43; N -4.47 -0.81 1.04; N -2.98 -3.45 0.98; Si 0.27 -0.69 -4.62; Si -3.11 -2.77 -2.36; N 0.06 -3.30 3.77; Si 0.27 1.91 -4.68; Mo -1.98 0.62 -4.67; Ta 4.49 1.06 2.27; N -2.99 1.93 3.76; N 3.05 1.94 3.78; Ta 3.07 3.69 2.30; Mo 2.53 0.61 -4.70; Si -1.96 -1.98 -4.61; Ta 0.03 -1.55 5.19; Ta -1.48 1.07 5.20; Ta 1.54 1.07 5.19; Si 2.55 -1.98 -4.68; Mo 0.28 -3.29 -4.64; Si 3.57 3.75 -2.45; Si -5.38 -1.97 -0.13; N -2.98 -3.30 3.76; N -4.48 -0.67 3.77; Si -2.00 3.23 -4.67; Mo -5.34 -1.35 -2.48; Ta -2.98 -1.54 5.19; Si 2.50 3.21 -4.69; Ta 3.05 -1.54 5.19; Ta 0.02 3.68 5.18; Si -4.24 -0.69 -4.71; N -1.47 -0.67 6.59; N 1.53 -0.67 6.58; N -5.92 -3.18 1.01; N 0.03 1.95 6.61; Mo 5.88 2.63 -2.48; Si 4.78 1.93 -4.64; Ta 4.55 1.07 5.18; Ta 3.04 3.68 5.17; Si 1.41 -0.04 -6.93; Si -0.88 1.25 -6.93; Mo -0.85 -1.35 -6.92; Mo -4.23 -3.29 -4.67; N 0.05 -3.29 6.58; Ta 6.08 3.68 2.27; N 3.05 1.96 6.59; N -2.99 1.94 6.62; Mo 1.39 2.57 -6.94; Si 1.39 -2.66 -6.92; Si -3.10 -0.04 -6.93; N -5.98 -3.28 3.76; Si 3.64 1.25 -6.94; N -2.97 -3.29 6.58; Si -0.86 3.88 -6.92; N -4.47 -0.67 6.59; Mo -3.13 2.57 -6.92; Si -3.11 -2.66 -6.91; Ta 0.02 -1.55 8.03; Ta 1.57 1.07 8.02; Ta -1.47 1.08 8.12; Ta -2.95 -1.54 8.04; Ta 3.06 -1.51 8.02; Si 3.66 3.89 -6.92; Ta 6.05 3.68 5.18; Mo -5.37 -1.35 -6.94; Ta 0.03 3.69 8.09; Si 0.26 -0.71 -9.18; Ta 4.54 1.07 8.05; Ta 3.04 3.71 8.03; N -1.47 -0.68 9.24; Si 0.28 1.91 -9.20; Mo -2.00 0.61 -9.18; N 0.17 1.87 9.25; N 1.54 -0.66 9.31; N -5.98 -3.28 6.60; Mo 2.52 0.60 -9.21; Si -1.96 -2.00 -9.18; Si 2.54 -2.00 -9.20; Mo 0.28 -3.32 -9.18; N 0.03 -3.27 9.24; Si -2.02 3.20 -9.17; N -3.09 1.89 9.33; N 3.01 1.93 9.36; Si 2.50 3.20 -9.21; Si -4.27 -0.71 -9.21; N -2.98 -3.29 9.23; N -4.52 -0.68 9.37; Si 4.78 1.91 -9.17; Mo -4.24 -3.32 -9.18; Ta 6.05 3.69 8.11; Si 0.83 -1.08 10.96; Si 0.60 1.55 10.97; Mo 3.02 0.19 10.90; Mo -1.50 0.12 11.22; N -5.98 -3.12 9.25; Mo -0.85 -1.36 -11.40; Si -0.86 1.21 -11.45; Si 2.99 -2.59 10.96; Si 1.42 -0.05 -11.57; Si -3.78 -1.08 11.02; Si -1.51 -2.44 11.37; Si 3.03 2.76 11.01; Mo 0.71 -3.69 11.22; Si 1.37 -2.65 -11.45; Mo 1.39 2.55 -11.48; Si -3.13 -0.05 -11.45; Si -1.46 2.83 11.46; Si -0.85 3.87 -11.35; Mo -3.15 2.54 -11.41; Si 3.62 1.23 -11.51; Si -3.14 -2.69 -11.40; Mo -3.70 -3.70 11.19; Si 5.37 1.55 11.02; Si 3.65 3.85 -11.45; Mo -5.38 -1.36 -11.48"}, "notes_on_the_results": {"doubts": ["A form at the interface that relaxed about 0.2 eV lower isn't counted, since in it the guest and another defect lie apart.", "In r²SCAN, at the interface, the final single point has forces of up to 0.30 eV/Å, so the form may lie somewhat lower."]}, "run_times": ["relaxations with the learned potential PET-MAD, which propose the guest's sites, 3 runs (81 to 141 atoms): 62 to 221 s each on 16 vCPUs (AMD EPYC).", "r²SCAN relaxation, 18 runs (81 to 141 atoms): 60 to 1,415 s each on 8 vCPUs (AMD EPYC, AMD EPYC 9755, Intel Xeon).", "r²SCAN single point, with a search for lower electronic states, in the DFT code, 4 runs (81 atoms): 231 to 853 s each on 8 vCPUs (AMD EPYC, Intel Xeon).", "PBEsol stresses of the perfect crystal, for its lattice, in the DFT code (3 atoms): 20 s on 16 vCPUs (AMD EPYC).", "PBEsol single point, with a search for lower electronic states, in the DFT code, 4 runs (81 atoms): 78 to 196 s each on 8 vCPUs (AMD EPYC, Intel Xeon).", "RPBE stresses of the perfect crystal, for its lattice, in the DFT code (3 atoms): 19 s on 16 vCPUs (AMD EPYC).", "RPBE single point, with a search for lower electronic states, in the DFT code, 4 runs (81 atoms): 99 to 208 s each on 8 vCPUs (AMD EPYC, Intel Xeon).", "r²SCAN single point, with a search for lower electronic states, in the DFT code, 2 runs (141 atoms): 48 to 127 s each on one H200.", "r²SCAN single point, with a search for lower electronic states, in the DFT code, 8 runs (141 to 432 atoms): 48 to 140 s each on one H100.", "PBEsol single point, with a search for lower electronic states, in the DFT code, 5 runs (141 to 432 atoms): 27 to 66 s each on one H100.", "PBEsol single point, with a search for lower electronic states, in the DFT code, 2 runs (141 atoms): 24 to 34 s each on one H200.", "RPBE single point, with a search for lower electronic states, in the DFT code, 5 runs (141 to 432 atoms): 30 to 52 s each on one H100.", "RPBE single point, with a search for lower electronic states, in the DFT code, 2 runs (141 atoms): 24 to 45 s each on one H200.", "r²SCAN relaxation, 3 runs (141 to 432 atoms): 18 to 33 s each on one H100.", "rev-vdW-DF2 stresses of the perfect crystal, for its lattice, in the DFT code (3 atoms): 36 s on 16 vCPUs (Intel Xeon).", "rev-vdW-DF2 single point, with a search for lower electronic states, in the DFT code, 2 runs (81 atoms): 112 to 273 s each on 8 vCPUs (AMD EPYC, Intel Xeon).", "rev-vdW-DF2 single point, with a search for lower electronic states, in the DFT code, 2 runs (432 atoms): 34 to 42 s each on one H100."]}